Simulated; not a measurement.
{"material": "amorphous Al₆₀Si₂₆K₁₄ oxide", "family": "silicate glasses and oxynitrides", "design": {"base": "Al", "second": "Si", "second_percent": 26, "third": "K", "third_percent": 14, "fourth": null, "fourth_percent": 0, "nitrogen": 0}, "nominal_atomic_percent": {"Al": 24.1, "K": 5.62, "O": 59.84, "Si": 10.44}, "method": "One cell of this glass, which learned potentials quenched from the melt and DFT then relaxed. One cell's values scatter about the glass's. Springs kept the hot anions from pairing. So fast a quench leaves more disorder than a real glass has, and the composition may really crystallise or unmix. VASP then calculated the cells in r²SCAN+rVV10 at one k-point, without spin. A cell counts as relaxed if no force is over 0.15 eV/Å. A learned potential proposes how the ions follow a strain or a field, and directions in which it slides are pinned. That can leave one cell's modulus a fifth too high. The moduli are Voigt's averages, an upper bound. Neighbours are counted within 1.32 times the cation's usual distance to its three nearest anions, and their means are over the cations. The mean bond length averages each kind of bond's median. The formation energy is from the elements' crystals and molecules, whose runs had their own cutoff and k-meshes, with no correction. The electrons' responses are plain r²SCAN's. The spectrum is of independent electrons on a finer mesh, with the empty bands raised by HSE06's shift. Tauc's line is fitted where α is 30,000 to 200,000 per cm, and no gap is given where it ends well below the cells' lowest transitions. The index is at 633 nm, from ε∞ in a finite field, with that spectrum's dispersion.", "check_against_measurements": {"summary": "Against measurements on dense films and bulk glasses of oxides and oxynitrides, this method's mean error, and its root-mean-square error in a change, were: density 1% low and 5% (45 cases); Young's modulus 18% low and 21% (29 cases); index 1% high and 3% (34 cases); dielectric constant κ 3% low and 37% (76 cases); Tauc gap 13% low and 23% (31 cases, and 1 with no value). Over amorphous materials of all sorts, they were 1% high and 2% for 50 bond lengths, and 1% high and 13% for 53 coordination numbers. No formation energy or thermal conductivity was compared.", "properties": {"density": {"bar": "met", "least_change_taken_as_resolved": "12%"}, "Young's modulus": {"bar": "missed, with an error in a change of 21% (23% among films), against a bar of 11% and 64% for predicting no change", "least_change_taken_as_resolved": "26%"}, "refractive index": {"bar": "missed, with an error in a change of 4.1% among films, against a bar of 3.5% and 19% for predicting no change", "least_change_taken_as_resolved": "7%"}, "dielectric constant κ": {"bar": "missed, with an error in a change of 37% (45% among films), against a bar of 15% and 90% for predicting no change", "least_change_taken_as_resolved": "57%"}, "Tauc gap": {"bar": "missed, with an error in a change of 23%, against a bar of 9% and 39% for predicting no change", "least_change_taken_as_resolved": "26%"}, "mean bond length": {"bar": "missed, with an error in a change of 2.7% among films, against a bar of 2% and 22% for predicting no change", "least_change_taken_as_resolved": "4%"}, "mean coordination number": {"bar": "missed, with an error in a change of 13% (15% among films), against a bar of 10% and 69% for predicting no change", "least_change_taken_as_resolved": "17%"}}}, "atoms_in_the_cell": {"Al": 24, "K": 6, "O": 59, "Si": 10}, "density_g_per_cm3": 2.563, "youngs_modulus_gpa": 60.453, "mean_coordination": 4.6, "mean_bond_length_angstrom": 2.023, "formation_energy_ev_per_atom": -3.045, "bulk_modulus_gpa": 39.512, "shear_modulus_gpa": 24.278, "failures": [], "structure_from_the_learned_potential": {"cubic_cell_side_angstrom": 11.12, "positions_angstrom": {"Al": [[3.202, 8.928, 8.218], [10.561, 9.463, 5.479], [1.881, 3.499, 1.759], [5.424, 6.031, 2.519], [8.664, 0.976, 0.904], [9.763, 0.487, 3.883], [10.983, 2.842, 11.03], [8.448, 5.703, 3.678], [7.166, 5.037, 0.868], [8.904, 9.92, 9.946], [0.992, 5.978, 0.489], [4.454, 2.07, 0.96], [9.984, 3.873, 7.714], [5.36, 3.174, 3.827], [9.982, 3.522, 5.145], [4.079, 0.844, 3.873], [5.473, 3.747, 8.41], [0.526, 1.314, 6.11], [1.396, 10.168, 3.859], [8.62, 2.957, 2.4], [10.784, 9.999, 1.355], [6.013, 9.702, 8.805], [4.872, 9.703, 5.967], [3.012, 4.967, 4.301]], "K": [[7.072, 9.052, 3.736], [3.46, 8.662, 0.601], [7.396, 0.864, 6.725], [1.138, 6.388, 6.613], [3.084, 0.927, 9.007], [7.604, 7.26, 7.534]], "O": [[6.731, 3.231, 4.848], [4.964, 1.892, 2.64], [1.226, 1.913, 1.338], [6.216, 9.547, 7.062], [9.163, 0.267, 8.973], [8.351, 5.354, 10.806], [4.113, 2.344, 4.885], [9.39, 5.52, 8.265], [5.819, 0.306, 9.007], [0.698, 10.776, 5.421], [4.614, 7.517, 2.662], [5.37, 5.485, 0.784], [2.093, 1.903, 6.429], [4.49, 8.907, 9.313], [5.124, 2.288, 10.556], [0.275, 1.454, 10.048], [7.128, 3.565, 1.798], [10.337, 8.962, 9.63], [10.856, 6.258, 10.445], [0.532, 10.759, 8.217], [2.448, 0.483, 3.168], [7.655, 5.683, 5.208], [10.253, 3.764, 9.614], [4.78, 8.164, 5.128], [4.549, 4.736, 9.568], [6.267, 4.703, 7.162], [0.867, 6.779, 2.045], [2.813, 9.182, 3.575], [9.262, 4.065, 3.597], [9.798, 6.721, 3.722], [9.569, 2.518, 0.934], [3.487, 3.629, 0.865], [1.623, 8.37, 8.593], [0.72, 4.228, 0.682], [1.992, 3.979, 3.353], [6.881, 2.733, 8.877], [7.275, 1.022, 11.084], [8.637, 3.508, 6.435], [11.029, 4.216, 6.308], [2.754, 5.992, 0.086], [3.05, 4.424, 5.953], [1.346, 10.308, 0.935], [7.225, 6.088, 2.419], [11.031, 10.9, 2.886], [10.617, 1.896, 7.52], [7.423, 9.139, 9.649], [4.308, 2.727, 7.563], [9.437, 10.63, 0.443], [2.732, 6.66, 4.382], [10.117, 8.511, 1.849], [5.101, 10.868, 4.668], [4.705, 4.787, 3.53], [3.372, 9.887, 6.848], [0.318, 8.596, 4.143], [8.552, 1.183, 2.749], [9.155, 10.341, 4.927], [10.466, 1.859, 4.806], [10.622, 8.634, 6.988], [3.46, 0.651, 0.762]], "Si": [[7.24, 4.307, 5.969], [2.049, 0.527, 1.513], [10.65, 0.829, 8.776], [9.673, 5.352, 9.853], [3.684, 7.897, 3.984], [0.194, 9.129, 8.384], [3.994, 4.97, 11.037], [6.378, 1.543, 9.856], [3.354, 2.885, 6.286], [10.879, 7.578, 2.908]]}}, "structure_relaxed_by_dft": {"cubic_cell_side_angstrom": 11.093, "positions_angstrom": {"Al": [[3.164, 8.9, 8.152], [10.526, 9.438, 5.476], [1.874, 3.514, 1.779], [5.41, 6.025, 2.501], [8.634, 0.969, 0.91], [9.733, 0.482, 3.879], [10.967, 2.83, 11.037], [8.434, 5.702, 3.671], [7.153, 5.028, 0.868], [8.852, 9.874, 9.954], [0.999, 5.977, 0.482], [4.446, 2.064, 0.957], [9.972, 3.832, 7.709], [5.357, 3.169, 3.806], [9.96, 3.517, 5.133], [4.075, 0.845, 3.871], [5.476, 3.734, 8.397], [0.52, 1.326, 6.107], [1.402, 10.153, 3.874], [8.579, 2.942, 2.409], [10.747, 9.962, 1.365], [5.975, 9.673, 8.802], [4.911, 9.636, 5.908], [3.025, 4.98, 4.32]], "K": [[7.034, 9.193, 3.446], [3.376, 8.63, 0.554], [7.341, 0.862, 6.684], [1.109, 6.372, 6.577], [3.065, 0.941, 9.017], [7.691, 7.306, 7.42]], "O": [[6.703, 3.225, 4.859], [4.956, 1.882, 2.632], [1.21, 1.93, 1.345], [6.196, 9.504, 7.068], [9.118, 0.244, 8.973], [8.357, 5.324, 10.797], [4.098, 2.35, 4.863], [9.377, 5.489, 8.238], [5.807, 0.307, 8.983], [0.686, 10.757, 5.428], [4.54, 7.481, 2.561], [5.366, 5.453, 0.774], [2.093, 1.896, 6.441], [4.421, 8.94, 9.277], [5.103, 2.292, 10.521], [0.259, 1.433, 10.055], [7.089, 3.56, 1.815], [10.285, 8.922, 9.629], [10.851, 6.257, 10.402], [0.517, 10.712, 8.217], [2.436, 0.499, 3.168], [7.655, 5.673, 5.203], [10.257, 3.748, 9.602], [4.907, 8.15, 4.979], [4.525, 4.71, 9.534], [6.264, 4.71, 7.168], [0.904, 6.802, 2.028], [2.823, 9.185, 3.561], [9.231, 4.051, 3.594], [9.832, 6.658, 3.735], [9.535, 2.509, 0.948], [3.469, 3.62, 0.871], [1.601, 8.332, 8.567], [0.708, 4.236, 0.702], [1.987, 4.007, 3.37], [6.893, 2.73, 8.874], [7.228, 1.005, 11.092], [8.625, 3.499, 6.424], [11.028, 4.165, 6.304], [2.749, 5.977, 0.071], [3.054, 4.424, 5.968], [1.323, 10.288, 0.923], [7.212, 6.089, 2.412], [11.009, 10.877, 2.887], [10.581, 1.88, 7.523], [7.361, 9.102, 9.682], [4.334, 2.699, 7.54], [9.39, 10.585, 0.466], [2.761, 6.676, 4.414], [10.07, 8.483, 1.883], [5.125, 10.867, 4.666], [4.701, 4.785, 3.527], [3.352, 9.73, 6.707], [0.335, 8.579, 4.151], [8.511, 1.164, 2.752], [9.121, 10.302, 4.906], [10.431, 1.847, 4.803], [10.555, 8.602, 6.983], [3.442, 0.652, 0.759]], "Si": [[7.229, 4.304, 5.971], [2.029, 0.532, 1.513], [10.609, 0.811, 8.778], [9.668, 5.336, 9.826], [3.705, 7.892, 3.932], [0.168, 9.084, 8.379], [3.989, 4.952, 11.009], [6.365, 1.538, 9.84], [3.359, 2.876, 6.278], [10.878, 7.556, 2.921]]}}, "run_times": ["melt and quench on the learned potential PET-MAD-S 1.6 (with VASP's single points, to correct its pressure), 6 runs (99 to 103 atoms): 3,264 to 3,842 s each on 4 vCPUs (Intel Xeon).", "r²SCAN+rVV10 relaxation in VASP, 6 runs (99 to 103 atoms): 284 to 1,566 s each on 16 vCPUs (AMD EPYC, Intel Xeon).", "r²SCAN response to a field in VASP, 4 runs (99 to 103 atoms): 983 to 2,082 s each on 16 vCPUs (AMD EPYC, Intel Xeon).", "r²SCAN+rVV10 force constants in VASP, 4 runs (99 to 103 atoms): 461 to 581 s each on 16 vCPUs (AMD EPYC, Intel Xeon).", "r²SCAN+rVV10 elastic constants in VASP, 6 runs (99 to 103 atoms): 587 to 1,118 s each on 16 vCPUs (AMD EPYC, Intel Xeon).", "HSE06 levels in VASP, 4 runs (99 to 103 atoms): 104 to 189 s each on 16 vCPUs (AMD EPYC, Intel Xeon).", "r²SCAN optical spectrum in VASP, 4 runs (99 to 103 atoms): 318 to 580 s each on 16 vCPUs (AMD EPYC, Intel Xeon).", "r²SCAN response to a field in VASP (again, by damped steps, as the Born charges had missed their sum rule) (99 atoms): 1,761 s on 16 vCPUs (AMD EPYC)."]}